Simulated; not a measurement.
{"formula": "Eu4OBr6", "space_group": "P6_3mc", "property": "band gap and magnetic moments under pressure", "method": {"name": "r²SCAN+rVV10, from cells of slightly less and more volume with the shape and atoms relaxed, at 0 K", "program": "dft", "known_error": "In our tests of r²SCAN on nine mostly stiff crystals without moments, the gap's dE/d ln V was on average 1.0 eV from the measured one and its dE/dP 7 meV per GPa, though a soft crystal's error per GPa can be many times that, and those tests say nothing of a magnet's slopes."}, "notes": ["The remaining notes are on the crystal's structure and ground state.", "r²SCAN can make the volume of a compound of divalent Eu 5% too small.", "r²SCAN puts europium's filled 4f states too high, so the real gap may be much wider than r²SCAN's.", "r²SCAN+rVV10 can choose the wrong magnetic order, or give one to a crystal that really has none."], "structure": {"cell": {"a": 9.734, "c": 7.421}, "sites": [["Eu", "2b", "1/3", "2/3", 0], ["Eu", "6c", 0.2002, 0.7998, 0.4151], ["O", "2b", "1/3", "2/3", 0.3149], ["Br", "6c", 0.1376, 0.8624, 0.028], ["Br", "6c", 0.4668, 0.5332, 0.7102]], "relaxed_in": "r²SCAN+rVV10", "starting_structure": "a measured one from the Crystallography Open Database"}, "values": {"gap_slope_with_pressure_meV_per_GPa": 70.6, "gap_slope_with_log_volume_eV": -2.68, "least_direct_gap_slope_with_log_volume_eV": -2.76, "log_moment_slope_with_log_volume": 0.01, "hydrostatic_bulk_modulus_GPa": 37.9}, "ground_state": {"method": "r²SCAN+rVV10", "program": "dft", "energy_above_hull_meV_per_atom": 0, "band_gap_eV": 1.23, "magnetic_order": "ferromagnetic"}, "notes_on_the_results": {"notes": ["With 2% less and more volume (steps of 0.02 in ln V), and the shape and atoms relaxed, in the same magnetic order, the pressure changes by +0.80 and −0.72 GPa, which is a bulk modulus of 37.9 GPa. Each 1% of volume changes a by 0.30% and c by 0.39%.", "The r²SCAN+rVV10 gap changes by +55 meV when squeezed and by −52 meV when stretched, so dE/d ln V is −2.68 eV and dE/dP is 70.6 meV per GPa.", "The least direct gap changes by +57 meV when squeezed and by −54 meV when stretched, so its dE/d ln V is −2.76 eV and its dE/dP is 73.0 meV per GPa.", "The integral of the spin density's size, which is 2.59 μB per atom, changes by −0.01% when squeezed and by +0.01% when stretched, so d ln m/d ln V is 0.01. The net moment doesn't change."]}, "run_times": {"this_property": ["r²SCAN+rVV10 relaxation in a fixed cell, 5 runs (22 atoms, 80 k-points, spin-polarised): from 49 s (2 steps) to 76 s (4 steps) on 16 vCPUs (AMD EPYC), summing to 5.1 min.", "r²SCAN+rVV10 single point with band energies, 3 runs (22 atoms, 80 k-points, bands at 20 k-points, spin-polarised): 51 to 62 s each on 16 vCPUs (AMD EPYC), summing to 2.8 min.", "Together these used 2.1 vCPU-hours."]}}